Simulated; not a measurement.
{"formula": "Cu3Au7Al2", "space_group": "P-1", "property": "relaxed structure and formation energy", "method": {"name": "r²SCAN", "program": "our DFT code", "known_error": "On alloys and other crystals with few anions or none in our tests, it missed measured formation enthalpies by 0.05 eV per atom and volumes by 1.5% on average. Its competing phases and elements may have used any of our builds. Put on one zero, their energies agreed within 0.13 meV per atom in nine of ten, but about one magnetic run in fifty ended in another state."}, "notes": ["A learned potential took the relaxation's first steps, and DFT finished it. No distortion of lower symmetry was looked for, except any that an order of spins or orbitals brings, so the crystal may be unstable against one.", "The values with spin–orbit coupling rest on a further run, with no atom moved. All the others leave it out. In our tests on six compounds, our DFT code and VASP differed by 0.01 eV per atom on average in the coupling's effect on the formation energy.", "The hull is built from a list of measured and predicted phases of these elements, in the same method. Most of those were relaxed by a learned potential and then loosely by DFT, which in a few left the potential's cell as it was.", "In our tests the cohesive energies of 22 transition metals missed by 0.4 eV per atom on average, and a compound carries its elements' errors in proportion.", "The states at the Fermi level are averaged over about 0.1 eV.", "A label such as Cu1 counts that element's sites, in the structure's order.", "The formation energy is relative to fcc Cu, fcc Au and fcc Al.", "Our list of phases has no other structure of this formula, so none was compared."], "structure": {"cell": {"a": 4.144, "b": 4.763, "c": 10.822, "alpha": 99.51, "beta": 90.77, "gamma": 112.98}, "sites": [["Cu", "1a", 0, 0, 0], ["Cu", "2i", 0.4874, 0.9518, 0.6096], ["Au", "1e", 0.5, 0.5, 0], ["Au", "2i", 0.165, 0.3189, 0.5473], ["Au", "2i", 0.2092, 0.428, 0.2793], ["Au", "2i", 0.4679, 0.9327, 0.8506], ["Al", "2i", 0.11, 0.2252, 0.7771]], "relaxed_in": "r²SCAN", "before_relaxation": {"source": "a calculated one from the Alexandria database", "space_group": "P-1", "cell": {"a": 4.189, "b": 4.848, "c": 10.875, "alpha": 99.37, "beta": 90.99, "gamma": 112.75}, "sites": [["Cu", "1a", 0, 0, 0], ["Cu", "2i", 0.4853, 0.95, 0.6097], ["Au", "1e", 0.5, 0.5, 0], ["Au", "2i", 0.1651, 0.3181, 0.547], ["Au", "2i", 0.2104, 0.4302, 0.2783], ["Au", "2i", 0.4674, 0.9325, 0.8506], ["Al", "2i", 0.1079, 0.2241, 0.7777]]}}, "values": {"formation_energy_eV_per_atom": -0.139, "energy_above_hull_meV_per_atom": 56, "cohesive_energy_eV_per_atom": 3.71, "band_gap_eV": 0.0, "states_at_fermi_level_per_eV_per_atom": 0.26, "unenhanced_sommerfeld_coefficient_mJ_per_K2_per_mol_of_atoms": 0.6, "density_g_per_cm3": 13.95, "volume_Å3_per_atom": 16.1, "magnetic_order": "none", "formation_energy_with_spin_orbit_eV_per_atom": -0.154, "band_gap_with_spin_orbit_eV": 0.0, "states_at_fermi_level_with_spin_orbit_per_eV_per_atom": 0.26, "dimensions_of_bonding": 3, "is_polar": false, "nearest_neighbours_Å": {"Cu–Au": 2.47, "Cu–Cu": 2.49, "Au–Al": 2.59}, "neighbours": {"Cu1": "8 Au (6 at 2.47 to 2.62 and 2 at 3.25 Å) and 2 Al at 2.77 Å", "Cu2": "1 Cu at 2.49 Å, 9 Au at 2.63 to 3.13 Å and 2 Al at 2.85 and 2.88 Å [cuboctahedron]", "Au1": "2 Cu at 2.47 Å, 2 Al at 2.71 Å and 6 Au (4 at 2.86 and 2 at 3.29 Å)", "Au2": "1 Al at 2.60 Å, 5 Cu at 2.72 to 2.88 Å and 6 Au at 2.80 to 3.03 Å [cuboctahedron]", "Au3": "3 Al (1 at 2.62, 1 at 2.79 and 1 at 2.82 Å), 4 Cu at 2.76 to 3.25 Å and 7 Au at 2.79 to 3.36 Å", "Au4": "3 Al (1 at 2.59, 1 at 2.68 and 1 at 3.06 Å), 3 Cu (1 at 2.60, 1 at 2.62 and 1 at 2.63 Å) and 4 Au (1 at 2.79, 1 at 2.85 and 2 at 2.86 Å)", "Al": "8 Au at 2.59 to 3.06 Å and 3 Cu (1 at 2.77, 1 at 2.85 and 1 at 2.88 Å)"}, "lowest_mixture_of_other_formulas": [{"formula": "CuAu3Al", "space_group": "Cmcm", "share_of_atoms": 0.583, "formation_energy_eV_per_atom": -0.223, "structure_is_from": "Alexandria"}, {"formula": "Cu3Au4Al", "space_group": "I4/mmm", "share_of_atoms": 0.267, "formation_energy_eV_per_atom": -0.16, "structure_is_from": "Alexandria"}, {"formula": "Cu2Au6Al", "space_group": "Fmmm", "share_of_atoms": 0.15, "formation_energy_eV_per_atom": -0.151, "structure_is_by_analogy": true}], "energy_above_that_mixture_meV_per_atom": 56}, "notes_on_the_results": {"notes": ["No lower state came from starting with parallel spins."]}, "run_times": {"relaxation_and_ground_state": ["The learned potential PET-MAD, first guess at the structure, which DFT may not use (12 atoms): 16 s on 4 vCPUs (AMD EPYC).", "Our DFT code, r²SCAN single point (12 atoms, 48 k-points, spin-polarised): 50 s on 4 vCPUs (Intel Xeon).", "Our DFT code, r²SCAN single point, 4 runs (12 atoms): from 6 s (196 k-points, light settings) to 26 s (196 k-points, spin-polarised, light settings) on 16 vCPUs, summing to 78 s.", "Our DFT code, r²SCAN relaxation, 2 runs (12 atoms): 29 s (216 k-points, 6 steps) and 52 s (480 k-points, 8 steps) on 16 vCPUs.", "Our DFT code, r²SCAN single point with band energies (12 atoms, 240 k-points, bands at 594 k-points): 38 s on 16 vCPUs (AMD EPYC).", "Our DFT code, r²SCAN single point with density of states (12 atoms, 112 k-points, 896-point k-mesh for the density of states): 28 s on 16 vCPUs (Intel Xeon).", "Our DFT code, r²SCAN+SOC single point with density of states (12 atoms, 112 k-points, 896-point k-mesh for the density of states): 3.0 min on 16 vCPUs (Intel Xeon).", "Together these used 1.9 vCPU-hours."]}}